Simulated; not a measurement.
{"formula": "Ni2FeAl", "space_group": "Fm-3m", "property": "magnetocrystalline anisotropy and orbital moments", "method": {"name": "r²SCAN with spin–orbit coupling, by second variation with a local stand-in for r²SCAN's exchange–correlation kernel in the spins' response", "program": "dft", "known_error": "We haven't tested its orbital moments against measurements."}, "notes": ["Orbital moments are means over a site's atoms, within atomic spheres, in second variation, and positive where parallel to the atom's spin.", "The finest k-mesh has 729 points, with 39 empty bands and a smearing of 0.1 eV.", "The remaining notes are on the crystal's structure and ground state.", "r²SCAN puts the magnetic metals Cr, Fe and Co too low in energy beside many of their compounds, so one that has been made can seem unstable, most of all where that element is among its competing phases.", "r²SCAN can give a metal moments that are too large, or that the real one lacks, and can choose the wrong order."], "values": {"anisotropy_constant_MJ_per_m3": null, "spin_magnetisation_T": 0.96, "orbital_moments_μB": {"spins along a": {"Ni": 0.032, "Fe": 0.04}}}, "structure": {"cell": {"a": 5.704}, "sites": [["Ni", "8c", 0.25, 0.25, 0.25], ["Fe", "4a", 0, 0, 0], ["Al", "4b", 0.5, 0.5, 0.5]], "relaxed_in": "r²SCAN", "starting_structure": "a calculated one from the Open Quantum Materials Database"}, "ground_state": {"method": "r²SCAN", "program": "dft", "energy_above_hull_meV_per_atom": 48, "magnetic_order": "ferromagnetic"}, "notes_on_the_results": {"notes": ["Spin–orbit coupling is added to the collinear state by second variation. In r²SCAN the spin moments within atomic spheres are Ni 0.44, Fe 3.10 μB.", "The crystal and its order are cubic, so to second order in the coupling no direction is favoured. The fourth-order constant that is left isn't calculated. In a metal it is usually some hundredths of a MJ/m³, but can be much more where an atom has a large orbital moment."]}, "run_times": {"this_property": ["r²SCAN single point with force-theorem magnetic anisotropy (4 atoms, 9×9×9 k-mesh, spin-polarised): 18 s on 4 vCPUs (Intel Xeon)."]}}